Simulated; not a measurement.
{"formula": "RbMgAsI6", "space_group": "P312", "property": "point defect", "of": {"defect": "Ni on Mg's site"}, "method": {"name": "r²SCAN+rVV10 supercell at one k-point, searched from several starting structures in PBEsol, corrected for its size, and set against HSE06's band edges", "program": "VASP 6.6.1, with our DFT code for the band edges and the permittivity, and pydefect 0.10.1 for the correction", "known_error": "Twenty-nine levels of Ti to Cu, nearly all in tetrahedral semiconductors, were 0.2 eV from measured ones on average, but both in gaps of over 3.5 eV were 0.8 too high; formation energies were 0.5 eV off for Schottky and Frenkel pairs, nearly all in halides, and a like calculation of neutral oxygen vacancies was 0.8 eV off."}, "notes": ["Charges from +2 to −4 were calculated, in a supercell of 54 atoms whose images lie 12.9 Å apart. There, at one mean-value k-point, away from Γ, VASP relaxed 33 defect structures with PBEsol, and then, with r²SCAN+rVV10, the best at each charge that the defect held. A relaxation stops, often at its first step in the second functional, once it is predicted to gain under 4 meV more in the first or 8 meV in the second, and that gain is counted. One that runs out of steps may have up to 50 meV left. The size correction (after Kumagai and Oba) uses a static permittivity of 5.6 to 13.1 by axis.", "An electron that might trap itself beside it wasn't sought. Only the nearest neighbours are listed, so longer bonds may be left out.", "The remaining notes are on the crystal's structure and ground state.", "The gap of a halide in r²SCAN+rVV10 is typically 25 to 35% too narrow, by our tests.", "With spin–orbit coupling a gap in r²SCAN+rVV10 is usually too narrow, so it needn't be nearer the real one than the gap without."], "caution": "Some of these results are doubtful; see the notes after them.", "structure": {"cell": {"a": 7.432, "c": 7.933}, "sites": [["Rb", "1a", 0, 0, 0], ["Mg", "1d", "1/3", "2/3", 0.5], ["As", "1f", "2/3", "1/3", 0.5], ["I", "6l", 0.3695, 0.003, 0.7104]], "relaxed_in": "r²SCAN+rVV10", "starting_structure": "a calculated one from the Alexandria database"}, "values": {"stable_charges": null, "transition_levels": null, "formation_energy_with_fermi_level_at_valence_band_top_eV": null, "formation_energy_with_fermi_level_in_mid_gap_eV": null}, "ground_state": {"method": "r²SCAN+rVV10", "program": "our DFT code", "energy_above_hull_meV_per_atom": 56, "magnetic_order": "none"}, "notes_on_the_results": {"notes": ["The band edges are HSE06's, by our DFT code, 3.2 eV apart. Aligned by the mean electrostatic potential, HSE06's valence-band top lies 0.28 eV below r²SCAN+rVV10's, and its conduction-band bottom 0.22 eV above r²SCAN+rVV10's, whose gap is 2.71 eV with the supercell's settings. These values leave out spin–orbit coupling, which narrows the ground state's gap by 0.27 eV. Unless it is said below, a deep level stays put while those edges move, so its depth changes by that edge's shift.", "The defect's levels aren't settled, since at a charge of −2 and −3 the whole cell rearranged. Started from the same rearrangement, the perfect supercell gains nothing that matters in PBEsol, so the rearrangement is the defect's own, and reaches too far for this cell.", "The study goes on without counting those runs of the defect, so none of the numbers below is settled. That leaves no calculated state at a charge of −2 and −3, though one there may be stable. It may lie far lower, so any formation energy below may be far too high, and any charge beyond those that were calculated is a guess. As the Fermi level rises through the gap, the defect's charge goes from +1 to 0, then −1. (+1/0) lies 0.30 eV above the valence-band top and 2.92 eV below the conduction-band bottom. (0/−1) lies 2.51 eV above the valence-band top and 0.71 eV below the conduction-band bottom.", "At a charge of 0, with two unpaired electrons and 77% of the atoms' spin on one Ni, it has 6 I at 2.77 Å, where Mg had 6 I at 2.90 Å. At a charge of −1, with one unpaired electron and 82% of the atoms' spin on one Ni, it has 5 I at 2.60 to 2.77 Å, where Mg had 6 I at 2.90 Å (of which 1 I is now 4.13 Å away), and lies 0.6 Å off the site, and 2 I atoms have moved 0.9 to 1.0 Å off their sites. At a charge of +1, with three unpaired electrons and 57% of the atoms' spin on one Ni, it has 6 I at 2.74 to 2.77 Å, where Mg had 6 I at 2.90 Å.", "Formation energy, not settled: 0.54 eV with the Fermi level in mid-gap (0.24 eV at the valence-band top and −0.17 eV at the conduction-band bottom), with chemical potentials, counted from the elements at 0 K, of −0.90 eV for Ni and −3.14 eV for Mg, in equilibrium with elemental As, solid AsI₃ from the Materials Project, solid MgI₂ from the Materials Project and solid NiAs₂ from the Materials Project. By these energies the crystal can't form from I₂ at 1000 K and 1 bar (−1.06 eV for I), so, of the growths that its competing phases allow, the one that needs the least of that gas is taken, whether or not it is the best. Where the energy is below zero, the defect would form until it had moved the Fermi level. These energies put the crystal 56 meV per atom above its competing phases of other formulas, so it is taken as level with them, which narrows the chemical potentials' range or fixes them.", "At a charge of −1 the defect can capture a hole from the valence-band top, which frees 2.51 eV. Its luminescence isn't settled, since its levels aren't, so these numbers are only for information. The atoms then move, by 25.7 amu^½ Å in mass-weighted distance, and give 0.74 eV to phonons, so the emission peaks at 1.78 eV. Of that relaxation, 0.21 eV is the correction for the cell's size, mostly for the ions' polarisation beyond it. The motion and its forces are only those within the cell. By the forces that set off that motion, the phonons' mean energy is 8 meV, and so the Huang–Rhys factor is 92. That makes the band 0.18 eV wide at half its height in the cold, and 0.46 eV at 300 K. The two states' parabolas cross 1.1 eV up, which is the classical barrier to capture without light. Any error in HSE06's gap passes into these energies.", "At a charge of −2, −3 and −4 at least one starting structure didn't settle, or rearranged the whole cell, and is left out. Where Ni has a partly filled d or f shell, its levels are less sure, since r²SCAN misplaces such a shell. The spin isn't settled, since with one unpaired electron the charge of +1 lies only about 0.01 eV higher than with three. At a charge of +2 a state with two unpaired electrons lay lowest in PBEsol, but had some of its charge in a band. So the one that was kept, with no unpaired electrons, may be an excited state, and that charge more stable than it seems.", "These further numbers aren't settled. States at a charge of −2 and −3 aren't counted, since the whole cell rearranged. If they are counted, then by r²SCAN+rVV10's own states, at +2, +1, 0, −1, −2 and −3, (0/−3) lies 0.71 eV below the conduction-band bottom, and the uncounted state at a charge of −2 misses being stable by 0.11 eV."]}, "run_times": {"this_property": ["Our DFT code, r²SCAN single point, 2 runs (9 atoms): 11 s (3×3×3 k-mesh) and 23 s (5×5×5 k-mesh) on 4 vCPUs (Intel Xeon).", "Our DFT code, r²SCAN single point with band energies, 4 runs (9 atoms): from 13 s (4×4×4 k-mesh, bands at 4 k-points) to 30 s (3×3×3 k-mesh, bands at 36 k-points) on 4 vCPUs (Intel Xeon), summing to 1.7 min.", "Our DFT code, HSE06 single point with band energies (9 atoms, 3×3×3 k-mesh, bands at 4 k-points): 74 s on 16 vCPUs (Intel Xeon).", "Our DFT code, r²SCAN DFPT Γ-point phonons, permittivity and Born charges with their ground state (9 atoms, 4×4×4 k-mesh, further k-points of its own for the field's response): 75 s on 16 vCPUs (Intel Xeon).", "pydefect, finite-size charge corrections, 36 runs: 2 to 4 s each on 4 vCPUs, summing to 90 s.", "Its runs, timed or not, include those on the perfect crystal, and any on an element, but not those behind its hull of competing phases."]}}